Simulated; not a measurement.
{"formula": "RuC3O3Br2", "space_group": "C2/m", "property": "Mössbauer parameters", "of": {"nucleus": "99Ru"}, "method": {"name": "r²SCAN+rVV10", "program": "dft", "known_error": "In our tests its isomer shifts missed 11 measured ones by 0.06 mm/s on average, of a range of 1.9."}, "notes": ["The parameters are for atoms at rest. Velocities are for the γ ray of 89.4 keV. The coupling is eQVzz, for the excited level's tabulated quadrupole moment Q of +231 mb (Stone, IAEA, INDC(NDS)-0833, 2021).", "The isomer shift is against Ru metal, from the density at the nucleus by a straight line that is fitted to the measured shifts of 11 sites. Four of those are complex ions, which we calculated in salts of our own choice. We haven't compared this nucleus's calculated couplings with measured ones.", "The remaining notes are on the crystal's structure and ground state.", "In a crystal of molecules, the gap in r²SCAN+rVV10 was typically 35 to 45% narrower than by G₀W₀ in our tests."], "values": {"sites": {"Ru": {"isomer_shift_mm_per_s": -0.11, "quadrupole_coupling_mm_per_s": -0.37, "Vzz_1e21_V_per_m2": -4.77, "asymmetry": 0.05, "Vzz_axis": "at 78° to its shortest bond (to C)"}}}, "structure": {"cell": {"a": 10.514, "b": 7.354, "c": 9.212, "beta": 107.31}, "sites": [["Ru", "4i", 0.0645, 0, 0.2154], ["C", "4i", 0.2438, 0, 0.209], ["C", "8j", 0.0963, 0.1873, 0.3606], ["O", "4i", 0.353, 0, 0.2139], ["O", "8j", 0.112, 0.3045, 0.4445], ["Br", "4g", 0, 0.2401, 0], ["Br", "4i", 0.1758, 0, 0.7708]], "relaxed_in": "r²SCAN+rVV10", "starting_structure": "a calculated one from the Materials Project"}, "ground_state": {"method": "r²SCAN+rVV10", "program": "dft", "energy_above_hull_meV_per_atom": 48, "magnetic_order": "none"}, "notes_on_the_results": {"notes": ["By Löwdin's projections, Ru's d orbitals hold 6.98 electrons, and dxy + dx²−y² − (dxz + dyz)/2 − dz² is −0.04, with z along the axis of Vzz. These counts move charge from anions to cations, so they compare only between sites with like neighbours, and to about 0.03 electron. A positive imbalance makes Vzz more positive, but uneven p orbitals, which aren't counted, often outweigh it."]}, "run_times": {"this_property": ["r²SCAN+rVV10 single point with electric field gradients (18 atoms, 128 k-points): 13 s on 16 vCPUs (AMD EPYC).", "r²SCAN+rVV10 single point (18 atoms, 128 k-points): 14 s on 16 vCPUs (AMD EPYC).", "Together these used 7.2 vCPU-minutes."]}}